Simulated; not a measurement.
{"formula": "Cd2V2O7", "space_group": "C2/m", "property": "band gap under pressure", "method": {"name": "r²SCAN, from cells of slightly less and more volume with the shape and atoms relaxed, at 0 K", "program": "dft", "known_error": "In our tests of r²SCAN on nine mostly stiff crystals without moments, the gap's dE/d ln V was on average 1.0 eV from the measured one and its dE/dP 7 meV per GPa, though a soft crystal's error per GPa can be many times that."}, "notes": ["The remaining notes are on the crystal's structure and ground state.", "In our tests on thirteen oxides of pentavalent V, the gap in r²SCAN was from 13% narrower than the measured one to 30% wider, and more often wider."], "caution": "Some of these results are doubtful; see the notes after them.", "values": {"gap_slope_with_pressure_meV_per_GPa": -7.7, "gap_slope_with_log_volume_eV": 0.71, "least_direct_gap_slope_with_log_volume_eV": -0.07, "hydrostatic_bulk_modulus_GPa": 92.0}, "structure": {"cell": {"a": 7.049, "b": 9.028, "c": 4.991, "beta": 103.09}, "sites": [["Cd", "4g", 0, 0.3059, 0], ["V", "4i", 0.2267, 0, 0.4083], ["O", "2c", 0, 0, 0.5], ["O", "4i", 0.3949, 0, 0.7113], ["O", "8j", 0.2376, 0.1552, 0.2203]], "relaxed_in": "r²SCAN", "starting_structure": "a calculated one from the Materials Project"}, "ground_state": {"method": "r²SCAN", "program": "dft", "energy_above_hull_meV_per_atom": 0, "band_gap_eV": 2.85, "magnetic_order": "none"}, "notes_on_the_results": {"notes": ["With 2% less and more volume (steps of 0.02 in ln V), and the shape and atoms relaxed, the pressure changes by +1.88 and −1.80 GPa, which is a bulk modulus of 92.0 GPa. Each 1% of volume changes a by 0.28%, b by 0.57% and c by 0.24%, and the angles too.", "The r²SCAN gap changes by −15 meV when squeezed and by +14 meV when stretched, so dE/d ln V is 0.71 eV and dE/dP is −7.7 meV per GPa.", "The least direct gap changes by +1 meV when squeezed and by −2 meV when stretched, so its dE/d ln V is −0.07 eV and its dE/dP is 0.8 meV per GPa.", "A slope of under 1 eV in the volume is within the method's error, so even its sign is unsure."]}, "run_times": {"this_property": ["r²SCAN relaxation in a fixed cell, 9 runs (11 atoms, 288 k-points): from 11 s to 17 s (both of those: 2 steps) on 16 vCPUs (AMD EPYC), summing to 2.3 min.", "r²SCAN single point with band energies, 3 runs (11 atoms, 60 k-points): from 9 s (bands at 47 k-points) to 12 s (bands at 69 k-points) on 4 vCPUs (AMD EPYC), summing to 32 s.", "Together these used 39 vCPU-minutes."]}}